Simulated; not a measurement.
{"material": "amorphous La₄₉Hf₂₆Ba₂₅ oxynitride with 13% N", "nominal_atomic_percent": {"Ba": 10.36, "Hf": 10.77, "La": 20.31, "N": 7.61, "O": 50.95}, "how_its_cells_were_made": "The learned potential PET-MAD-S 1.6 cooled 6 melts of about 99 atoms (starting temperature 4400 to 4500 K) at 96 to 99 K/ps, with its pressure corrected to DFT's, to 45% of their starting temperature, and then to 300 K in a few ps. VASP, in r²SCAN+rVV10 without spin, then relaxed each glass's atoms and volume at 0 K. Springs kept the hot anions from pairing. So fast a quench leaves more disorder than a real glass has, and the composition may really crystallise or unmix.", "cell": "Number 2 of 6. One cell's values scatter about the glass's.", "atoms_in_the_cell": {"Ba": 11, "Hf": 10, "La": 21, "N": 7, "O": 52}, "structure": {"method": "A learned potential's quench, last relaxed in r²SCAN+rVV10 by our DFT code.", "cubic_cell_side_angstrom": 12.203, "positions_angstrom": {"Ba": [[7.31, 10.19, 10.62], [1.67, 0.68, 2.43], [8.69, 7.48, 7.66], [10.25, 1.42, 5.39], [3.49, 4.57, 7.53], [4.11, 7.46, 0.1], [9.32, 0.7, 8.8], [11.01, 3.79, 1.19], [6.44, 10.39, 3.15], [11.78, 0.64, 11.23], [0.45, 6.53, 10.5]], "Hf": [[4.73, 3.47, 4.03], [8.15, 1.35, 11.98], [9.37, 7.86, 1.71], [7.37, 1.99, 2.59], [6.69, 4.89, 1.81], [9.72, 9.26, 4.62], [6.44, 1.0, 5.27], [7.29, 10.62, 6.87], [2.78, 9.49, 2.74], [9.92, 3.93, 9.98]], "La": [[4.57, 0.27, 0.36], [5.62, 3.6, 10.9], [2.08, 3.0, 10.44], [5.21, 0.83, 8.64], [1.3, 7.62, 6.64], [0.39, 7.11, 3.12], [8.04, 6.47, 11.28], [5.07, 7.67, 8.58], [9.32, 5.18, 4.13], [0.45, 10.82, 5.01], [2.6, 10.63, 9.68], [2.79, 4.23, 1.29], [0.52, 9.62, 0.54], [4.33, 6.85, 4.45], [3.85, 10.27, 6.22], [9.72, 11.66, 2.03], [1.07, 3.67, 4.5], [11.67, 4.83, 7.39], [1.3, 0.97, 7.37], [11.32, 9.84, 8.33], [7.38, 4.02, 7.38]], "N": [[8.37, 6.07, 1.83], [5.82, 11.36, 5.5], [2.9, 10.82, 1.14], [8.02, 9.21, 5.64], [4.29, 2.78, 9.21], [7.26, 3.77, 3.55], [4.83, 5.08, 2.68]], "O": [[4.63, 8.66, 2.96], [9.77, 3.18, 8.06], [6.99, 3.06, 0.78], [2.79, 5.15, 11.35], [3.51, 4.7, 5.08], [11.79, 11.68, 1.22], [8.76, 10.42, 8.36], [8.85, 9.56, 2.71], [10.4, 11.16, 4.27], [0.97, 2.58, 0.35], [10.88, 3.51, 4.01], [1.42, 9.99, 7.34], [6.02, 5.6, 12.15], [8.99, 5.31, 6.37], [5.8, 9.87, 7.93], [3.46, 8.5, 10.06], [2.04, 7.95, 1.43], [8.05, 0.71, 4.04], [11.41, 12.14, 7.48], [11.25, 7.8, 1.07], [4.67, 11.62, 10.5], [2.76, 10.87, 4.25], [7.08, 7.82, 9.72], [1.56, 0.8, 9.7], [6.91, 1.49, 10.42], [5.98, 5.73, 7.52], [5.51, 2.69, 5.96], [6.95, 0.24, 1.12], [0.61, 1.01, 4.88], [8.42, 8.57, 0.09], [3.91, 2.43, 12.2], [0.35, 10.14, 10.4], [1.44, 5.98, 8.15], [0.24, 5.82, 5.35], [10.17, 5.47, 11.22], [3.8, 7.85, 6.62], [11.27, 9.05, 5.92], [9.75, 2.4, 11.15], [0.64, 9.65, 3.01], [3.38, 11.98, 7.68], [7.55, 0.66, 7.0], [3.03, 2.78, 3.23], [5.54, 1.52, 3.41], [9.17, 11.94, 11.55], [2.28, 7.87, 4.32], [7.93, 4.52, 9.7], [0.88, 4.94, 2.43], [10.14, 7.46, 3.7], [9.22, 1.72, 1.62], [11.22, 7.49, 8.42], [1.08, 3.22, 6.87], [11.95, 4.02, 9.7]]}}, "density": {"method": "The volume that VASP's r²SCAN+rVV10 gave after the learned potential's quench.", "known_error": "It was 4% from the measured density (root mean square) in 45 oxide glasses and dense films.", "g_per_cm3": 6.53}, "thermal_conductivity": {"method": "Calculated by the harmonic theory of Allen and Feldman, in r²SCAN+rVV10 without spin, by our plane-wave PAW DFT code. That relaxed the cell's atoms again at its volume, to 0.003 eV/Å, and found its force constants by perturbation theory, at 500 eV and Γ. They were interpolated to 4×4×4 wavevectors, with the long-ranged forces of the Born charges. A mode's diffusivity sums its couplings to the others by the heat flux, and we gave that sum's delta function a Gaussian's standard deviation of 0.76 meV, which is four spacings of the lower half of the modes. The modes have Bose–Einstein statistics, and the structure is frozen at every temperature. Anharmonicity, the long free paths of sound waves, any electrons' heat and a film's interfaces are left out.", "known_error": "It usually reads low, and it failed its check on films. For about 55 bulk oxide glasses at room temperature, it gave a median 0.8 of the measured value, and 0.65 to 1.1 for eight in ten. About a quarter of those were measured as diffusivities, which we multiplied by our own heat capacities. For 19 oxide and nitride films the median was 0.8 too, but that range was 0.5 to 1.6, and it predicted the changes between one laboratory's films no better than assuming none. In–Zn and In–Ga–Zn oxides read 0.45 to 0.75, and no oxide of Hf or Zr could be checked. Other temperatures are nearly unchecked, and the cold values can be much lower still, as Si₃N₄'s was at 100 K.", "at_300_k_w_per_m_k": 0.618, "along_x_y_and_z_at_300_k_w_per_m_k": [0.621, 0.608, 0.626], "by_temperature_w_per_m_k": {"100 K": 0.375, "150 K": 0.476, "200 K": 0.544, "250 K": 0.588, "300 K": 0.618, "400 K": 0.653, "500 K": 0.672, "600 K": 0.683}}, "dielectric_response": {"method": "Perturbation theory in r²SCAN+rVV10 by our DFT code, on a shifted 2×2×2 mesh, with the ions' part from the harmonic modes at Γ. One soft mode can dominate that part in a cell.", "known_error": "These weren't themselves checked against measurements. In 356 oxide cells both constants were a median 2% above those of a method in VASP, whose static constant erred by about 25% against measured oxides. That one was 1.6 to 1.8 times too high for five of nine films with much La or Zr, and only 0.4 to 0.6 of the four highest measured constants, those of Nb₂O₅, SrTa₂O₆, LaLuO₃ and a bismuth borate.", "electronic_dielectric_constant": 4.26, "static_dielectric_constant": 20.1, "mean_born_charges_e": {"Ba": 2.71, "Hf": 4.15, "La": 4.0, "N": -3.04, "O": -2.58}}, "run_times": ["r²SCAN+rVV10 relaxation, perturbation theory with a field and Allen–Feldman sums in our DFT code (101 atoms): 981 s on 16 vCPUs (AMD EPYC)."]}